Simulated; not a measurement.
{"material": "MgS₀.₈₁₂₅Se₀.₀₆₂₅Te₀.₁₂₅/Al₀.₂₅Ga₀.₇₅As on GaAs(110)", "family": "junctions between semiconductors of different families", "design": {"substrate": "GaAs", "face": "110", "first": "MgS0.8125Se0.0625Te0.125", "second": "Al0.25Ga0.75As"}, "junction": "MgS₀.₈₁₂₅Se₀.₀₆₂₅Te₀.₁₂₅/Al₀.₂₅Ga₀.₇₅As on GaAs(110)", "substrate": "GaAs", "face": "110", "method": "VASP. Each layer is strained to the substrate's lattice and relaxed in r²SCAN+rVV10. Its band edges are HSE06's, plus the shift that spin–orbit coupling gives the valence edge in r²SCAN. A superlattice of the two, relaxed in r²SCAN, lines them up. An alloy's conduction edge is the centre of its lowest unfolded valley. Its valence edge comes from the centre of its cell's three top levels, split again by the standard three-band formula, with its parents' calculated splitting under this strain and the cell's own strength of spin–orbit coupling.", "check_against_measurements": {"summary": "Against 14 measured junctions between families, the barrier for holes missed by 0.38 eV on average and by up to 0.75. Ten have germanium or its tin alloy as one side, six of them from one laboratory, and all ten steps came out too large in size. Only two join a III–V to a II–VI, and both came out about 0.2 eV too small. The other two, with silicon and copper chloride, came out 0.6 eV too small, and silicon-rich layers were left out of these rules after that was seen. Ten were measured on (001), where the offset depends on the interface's make-up, and all were calculated on (110). Barriers for electrons missed by 0.34 on average, their changes were no better than predicting none, and the gaps weren't scored.", "properties": {"barrier for holes": {"bar": "missed, with values 0.38 eV off on average against a bar of 0.34, though its error in a change is 0.17 where predicting no change has 0.49", "least_change_taken_as_resolved": "0.65 eV"}}, "failed": {"barrier for electrons": "an error in a change of 0.34 eV, against a bar of 0.17 and 0.33 for predicting no change"}}, "limits": "The atoms are at rest and the interfaces abrupt. Each layer is taken as coherent and uniform, whether or not it could be grown so. This method's gaps are mostly too small, by up to about 0.3 eV in cubic III–V compounds, 0.5 in cubic II–VI ones and 0.9 in ZnO, so it can close a narrow gap that is really open. Real interfaces between families mix and dope each other, which is left out. Against the centre of the top levels in cells of 256 atoms, in r²SCAN without spin–orbit coupling, an alloy's valence edge was mostly within 0.04 eV, but up to 0.12 too low in alloys of very unlike anions, whose highest, partly localised level lay up to 0.18 above it. The small cell also mixes the valleys, so the conduction edge can lie 0.3 eV above the cell's lowest level, and is then uncertain by about 0.1.", "definition": "A barrier is the step in energy that a carrier meets in passing from the first layer into the second, as the mean of the superlattice's two interfaces. For electrons it is the second layer's conduction edge less the first's, and for holes the first layer's valence edge less the second's.", "barriers_eV": {"HSE06": {"electrons": -0.249, "holes": -1.554}, "HSE06 with spin–orbit coupling": {"electrons": -0.249, "holes": -1.542}}, "alignment_as_calculated": "of type I, with both carriers in the second layer, though its smaller barrier is near enough to zero for the method's error to change the type", "first_layer": {"material": "MgS0.8125Se0.0625Te0.125", "cell": "one special quasirandom structure of 32 atoms", "unstrained_a_by_Vegards_law_A": 5.765, "mean_strain_in_plane_percent": -1.98, "strain_along_growth_axis_percent": 1.85, "mean_tensile_stress_in_plane_GPa": -1.6, "mean_bond_lengths_A": {"Mg–S": 2.446, "Mg–Se": 2.545, "Mg–Te": 2.695}, "band_gap_eV": {"HSE06": 3.531, "HSE06 with spin–orbit coupling": 3.414}, "HSE06_valleys_above_conduction_edge_eV": {"Γ": [0.0], "X": [0.31, 0.31, 0.22], "Δ": [0.51, 0.51, 0.43], "L": [1.72, 1.7, 1.51, 1.51]}, "splitting_of_top_two_valence_bands_from_its_parents_under_this_strain_eV": 0.135, "small_cells_own_highest_level_above_the_valence_edge_eV": 0.078, "structure_before_relaxing": {"cell_A": [[7.992, 0.0, 0.0], [0.0, 11.302, 0.0], [0.0, 0.0, 8.251]], "symbols": ["Mg", "S", "Mg", "S", "Mg", "S", "Mg", "S", "Mg", "S", "Mg", "S", "Mg", "S", "Mg", "S", "Mg", "S", "Mg", "Se", "Mg", "S", "Mg", "S", "Mg", "S", "Mg", "Te", "Mg", "Te", "Mg", "S"], "positions_A": [[0.0, 0.0, 1.031], [0.0, 1.413, 3.094], [1.998, 2.826, 3.094], [1.998, 4.238, 1.031], [0.0, 0.0, 5.157], [0.0, 1.413, 7.22], [1.998, 2.826, 7.22], [1.998, 4.238, 5.157], [0.0, 5.651, 1.031], [0.0, 7.064, 3.094], [1.998, 8.476, 3.094], [1.998, 9.889, 1.031], [0.0, 5.651, 5.157], [0.0, 7.064, 7.22], [1.998, 8.476, 7.22], [1.998, 9.889, 5.157], [3.996, 0.0, 1.031], [3.996, 1.413, 3.094], [5.994, 2.826, 3.094], [5.994, 4.238, 1.031], [3.996, 0.0, 5.157], [3.996, 1.413, 7.22], [5.994, 2.826, 7.22], [5.994, 4.238, 5.157], [3.996, 5.651, 1.031], [3.996, 7.064, 3.094], [5.994, 8.476, 3.094], [5.994, 9.889, 1.031], [3.996, 5.651, 5.157], [3.996, 7.064, 7.22], [5.994, 8.476, 7.22], [5.994, 9.889, 5.157]]}, "structure_after_relaxing": {"cell_A": [[7.992, 0.0, 0.0], [0.0, 11.302, 0.0], [0.0, 0.0, 8.304]], "symbols": ["Mg", "S", "Mg", "S", "Mg", "S", "Mg", "S", "Mg", "S", "Mg", "S", "Mg", "S", "Mg", "S", "Mg", "S", "Mg", "Se", "Mg", "S", "Mg", "S", "Mg", "S", "Mg", "Te", "Mg", "Te", "Mg", "S"], "positions_A": [[0.147, 0.231, 1.046], [0.033, 1.414, 3.162], [1.968, 2.847, 3.121], [1.955, 4.162, 1.056], [0.02, 0.052, 5.178], [0.044, 1.434, 7.219], [2.002, 2.898, 7.23], [1.966, 4.161, 5.152], [0.057, 5.731, 1.042], [0.049, 7.007, 3.157], [1.995, 8.511, 3.121], [1.969, 9.93, 1.076], [0.03, 5.623, 5.188], [0.053, 7.003, 7.228], [1.832, 8.675, 7.268], [1.976, 9.911, 5.159], [3.828, 0.195, 1.038], [3.946, 1.424, 3.164], [6.001, 2.74, 3.176], [6.04, 4.155, 1.069], [3.977, 0.018, 5.194], [3.957, 1.433, 7.222], [5.995, 2.795, 7.208], [6.044, 4.156, 5.165], [3.94, 5.561, 1.21], [3.952, 7.013, 3.156], [5.997, 8.34, 3.291], [6.004, 9.907, 1.08], [3.994, 5.459, 5.019], [3.949, 6.995, 7.23], [6.162, 8.507, 7.088], [6.017, 9.941, 5.147]]}}, "second_layer": {"material": "Al0.25Ga0.75As", "cell": "one special quasirandom structure of 32 atoms", "unstrained_a_by_Vegards_law_A": 5.655, "mean_strain_in_plane_percent": -0.07, "strain_along_growth_axis_percent": 0.03, "mean_tensile_stress_in_plane_GPa": -0.1, "mean_bond_lengths_A": {"Al–As": 2.447, "Ga–As": 2.448}, "band_gap_eV": {"HSE06": 1.728, "HSE06 with spin–orbit coupling": 1.624}, "HSE06_valleys_above_conduction_edge_eV": {"Γ": [0.0], "L": [0.25, 0.25, 0.25, 0.26], "X": [0.33, 0.33, 0.32], "Δ": [0.34, 0.34, 0.33]}, "splitting_of_top_two_valence_bands_from_its_parents_under_this_strain_eV": 0.006, "small_cells_own_highest_level_above_the_valence_edge_eV": -0.0, "structure_before_relaxing": {"cell_A": [[7.992, 0.0, 0.0], [0.0, 11.302, 0.0], [0.0, 0.0, 8.001]], "symbols": ["Al", "As", "Al", "As", "Ga", "As", "Ga", "As", "Ga", "As", "Al", "As", "Ga", "As", "Ga", "As", "Ga", "As", "Al", "As", "Ga", "As", "Ga", "As", "Ga", "As", "Ga", "As", "Ga", "As", "Ga", "As"], "positions_A": [[0.0, 0.0, 1.0], [0.0, 1.413, 3.0], [1.998, 2.826, 3.0], [1.998, 4.238, 1.0], [0.0, 0.0, 5.0], [0.0, 1.413, 7.001], [1.998, 2.826, 7.001], [1.998, 4.238, 5.0], [0.0, 5.651, 1.0], [0.0, 7.064, 3.0], [1.998, 8.476, 3.0], [1.998, 9.889, 1.0], [0.0, 5.651, 5.0], [0.0, 7.064, 7.001], [1.998, 8.476, 7.001], [1.998, 9.889, 5.0], [3.996, 0.0, 1.0], [3.996, 1.413, 3.0], [5.994, 2.826, 3.0], [5.994, 4.238, 1.0], [3.996, 0.0, 5.0], [3.996, 1.413, 7.001], [5.994, 2.826, 7.001], [5.994, 4.238, 5.0], [3.996, 5.651, 1.0], [3.996, 7.064, 3.0], [5.994, 8.476, 3.0], [5.994, 9.889, 1.0], [3.996, 5.651, 5.0], [3.996, 7.064, 7.001], [5.994, 8.476, 7.001], [5.994, 9.889, 5.0]]}, "structure_after_relaxing": {"cell_A": [[7.992, 0.0, 0.0], [0.0, 11.302, 0.0], [0.0, 0.0, 8.0]], "symbols": ["Al", "As", "Al", "As", "Ga", "As", "Ga", "As", "Ga", "As", "Al", "As", "Ga", "As", "Ga", "As", "Ga", "As", "Al", "As", "Ga", "As", "Ga", "As", "Ga", "As", "Ga", "As", "Ga", "As", "Ga", "As"], "positions_A": [[0.001, 0.0, 1.0], [0.0, 1.413, 2.999], [1.997, 2.823, 3.001], [1.998, 4.238, 1.001], [-0.0, 0.001, 5.003], [-0.001, 1.414, 7.002], [1.998, 2.829, 6.998], [1.999, 4.239, 4.998], [-0.002, 5.652, 0.997], [0.001, 7.064, 3.0], [2.0, 8.476, 2.999], [1.997, 9.888, 1.0], [-0.002, 5.652, 5.003], [-0.0, 7.067, 7.0], [1.999, 8.477, 7.0], [1.998, 9.887, 4.999], [3.996, -0.003, 0.998], [3.996, 1.413, 3.0], [5.995, 2.823, 3.001], [5.994, 4.236, 1.001], [3.996, -0.001, 5.002], [3.997, 1.415, 7.0], [5.994, 2.83, 6.998], [5.993, 4.238, 4.999], [3.997, 5.653, 0.997], [3.994, 7.062, 3.001], [5.992, 8.473, 3.0], [5.996, 9.888, 0.999], [3.997, 5.652, 5.003], [3.996, 7.065, 6.999], [5.992, 8.475, 7.0], [5.994, 9.887, 5.001]]}}, "superlattice_before_relaxing": {"cell_A": [[7.992, 0.0, 0.0], [0.0, 11.302, 0.0], [0.0, 0.0, 32.608]], "symbols": ["Mg", "S", "Mg", "S", "Mg", "S", "Mg", "S", "Mg", "S", "Mg", "S", "Mg", "S", "Mg", "S", "Mg", "S", "Mg", "Se", "Mg", "S", "Mg", "S", "Mg", "S", "Mg", "Te", "Mg", "Te", "Mg", "S", "Mg", "S", "Mg", "S", "Mg", "S", "Mg", "S", "Mg", "S", "Mg", "S", "Mg", "S", "Mg", "S", "Mg", "S", "Mg", "Se", "Mg", "S", "Mg", "S", "Mg", "S", "Mg", "Te", "Mg", "Te", "Mg", "S", "Al", "As", "Al", "As", "Ga", "As", "Ga", "As", "Ga", "As", "Al", "As", "Ga", "As", "Ga", "As", "Ga", "As", "Al", "As", "Ga", "As", "Ga", "As", "Ga", "As", "Ga", "As", "Ga", "As", "Ga", "As", "Al", "As", "Al", "As", "Ga", "As", "Ga", "As", "Ga", "As", "Al", "As", "Ga", "As", "Ga", "As", "Ga", "As", "Al", "As", "Ga", "As", "Ga", "As", "Ga", "As", "Ga", "As", "Ga", "As", "Ga", "As"], "positions_A": [[0.147, 0.231, 1.046], [0.033, 1.414, 3.162], [1.968, 2.847, 3.121], [1.955, 4.162, 1.056], [0.02, 0.052, 5.178], [0.044, 1.434, 7.219], [2.002, 2.898, 7.23], [1.966, 4.161, 5.152], [0.057, 5.731, 1.042], [0.049, 7.007, 3.157], [1.995, 8.511, 3.121], [1.969, 9.93, 1.076], [0.03, 5.623, 5.188], [0.053, 7.003, 7.228], [1.832, 8.675, 7.268], [1.976, 9.911, 5.159], [3.828, 0.195, 1.038], [3.946, 1.424, 3.164], [6.001, 2.74, 3.176], [6.04, 4.155, 1.069], [3.977, 0.018, 5.194], [3.957, 1.433, 7.222], [5.995, 2.795, 7.208], [6.044, 4.156, 5.165], [3.94, 5.561, 1.21], [3.952, 7.013, 3.156], [5.997, 8.34, 3.291], [6.004, 9.907, 1.08], [3.994, 5.459, 5.019], [3.949, 6.995, 7.23], [6.162, 8.507, 7.088], [6.017, 9.941, 5.147], [0.147, 0.231, 9.35], [0.033, 1.414, 11.466], [1.968, 2.847, 11.425], [1.955, 4.162, 9.36], [0.02, 0.052, 13.482], [0.044, 1.434, 15.523], [2.002, 2.898, 15.534], [1.966, 4.161, 13.456], [0.057, 5.731, 9.346], [0.049, 7.007, 11.461], [1.995, 8.511, 11.425], [1.969, 9.93, 9.38], [0.03, 5.623, 13.492], [0.053, 7.003, 15.532], [1.832, 8.675, 15.572], [1.976, 9.911, 13.463], [3.828, 0.195, 9.342], [3.946, 1.424, 11.467], [6.001, 2.74, 11.48], [6.04, 4.155, 9.373], [3.977, 0.018, 13.498], [3.957, 1.433, 15.526], [5.995, 2.795, 15.512], [6.044, 4.156, 13.469], [3.94, 5.561, 9.514], [3.952, 7.013, 11.46], [5.997, 8.34, 11.595], [6.004, 9.907, 9.384], [3.994, 5.459, 13.323], [3.949, 6.995, 15.534], [6.162, 8.507, 15.392], [6.017, 9.941, 13.451], [0.001, 0.0, 17.608], [0.0, 1.413, 19.607], [1.997, 2.823, 19.609], [1.998, 4.238, 17.609], [7.992, 0.001, 21.61], [7.99, 1.414, 23.609], [1.998, 2.829, 23.606], [1.999, 4.239, 21.606], [7.99, 5.652, 17.605], [0.001, 7.064, 19.608], [2.0, 8.476, 19.606], [1.997, 9.888, 17.608], [7.99, 5.652, 21.611], [7.992, 7.067, 23.607], [1.999, 8.477, 23.608], [1.998, 9.887, 21.607], [3.996, 11.299, 17.606], [3.996, 1.413, 19.608], [5.995, 2.823, 19.609], [5.994, 4.236, 17.608], [3.996, 11.301, 21.609], [3.997, 1.415, 23.608], [5.994, 2.83, 23.606], [5.993, 4.238, 21.607], [3.997, 5.653, 17.605], [3.994, 7.062, 19.609], [5.992, 8.473, 19.607], [5.996, 9.888, 17.607], [3.997, 5.652, 21.611], [3.996, 7.065, 23.606], [5.992, 8.475, 23.608], [5.994, 9.887, 21.609], [0.001, 0.0, 25.608], [0.0, 1.413, 27.607], [1.997, 2.823, 27.609], [1.998, 4.238, 25.609], [7.992, 0.001, 29.61], [7.99, 1.414, 31.609], [1.998, 2.829, 31.606], [1.999, 4.239, 29.606], [7.99, 5.652, 25.604], [0.001, 7.064, 27.608], [2.0, 8.476, 27.606], [1.997, 9.888, 25.608], [7.99, 5.652, 29.61], [7.992, 7.067, 31.607], [1.999, 8.477, 31.607], [1.998, 9.887, 29.607], [3.996, 11.299, 25.606], [3.996, 1.413, 27.608], [5.995, 2.823, 27.609], [5.994, 4.236, 25.608], [3.996, 11.301, 29.609], [3.997, 1.415, 31.608], [5.994, 2.83, 31.606], [5.993, 4.238, 29.607], [3.997, 5.653, 25.605], [3.994, 7.062, 27.609], [5.992, 8.473, 27.607], [5.996, 9.888, 25.607], [3.997, 5.652, 29.61], [3.996, 7.065, 31.606], [5.992, 8.475, 31.608], [5.994, 9.887, 29.609]]}, "superlattice_after_relaxing": {"cell_A": [[7.992, 0.0, 0.0], [0.0, 11.302, 0.0], [0.0, 0.0, 32.608]], "symbols": ["Mg", "S", "Mg", "S", "Mg", "S", "Mg", "S", "Mg", "S", "Mg", "S", "Mg", "S", "Mg", "S", "Mg", "S", "Mg", "Se", "Mg", "S", "Mg", "S", "Mg", "S", "Mg", "Te", "Mg", "Te", "Mg", "S", "Mg", "S", "Mg", "S", "Mg", "S", "Mg", "S", "Mg", "S", "Mg", "S", "Mg", "S", "Mg", "S", "Mg", "S", "Mg", "Se", "Mg", "S", "Mg", "S", "Mg", "S", "Mg", "Te", "Mg", "Te", "Mg", "S", "Al", "As", "Al", "As", "Ga", "As", "Ga", "As", "Ga", "As", "Al", "As", "Ga", "As", "Ga", "As", "Ga", "As", "Al", "As", "Ga", "As", "Ga", "As", "Ga", "As", "Ga", "As", "Ga", "As", "Ga", "As", "Al", "As", "Al", "As", "Ga", "As", "Ga", "As", "Ga", "As", "Al", "As", "Ga", "As", "Ga", "As", "Ga", "As", "Al", "As", "Ga", "As", "Ga", "As", "Ga", "As", "Ga", "As", "Ga", "As", "Ga", "As"], "positions_A": [[0.176, 0.028, 1.109], [0.043, 1.289, 3.178], [1.981, 2.729, 3.102], [1.991, 4.11, 1.039], [0.021, -0.065, 5.197], [0.039, 1.303, 7.24], [2.002, 2.758, 7.249], [1.956, 4.013, 5.158], [0.056, 5.621, 1.134], [0.037, 6.876, 3.252], [1.985, 8.359, 3.159], [2.002, 9.722, 1.075], [0.025, 5.476, 5.247], [0.055, 6.873, 7.267], [1.846, 8.533, 7.269], [1.969, 9.787, 5.171], [3.816, 0.05, 1.143], [3.947, 1.3, 3.235], [6.003, 2.607, 3.163], [5.991, 4.115, 1.088], [3.971, -0.118, 5.241], [3.957, 1.301, 7.253], [5.991, 2.656, 7.203], [6.038, 4.016, 5.16], [3.929, 5.61, 1.067], [3.939, 6.875, 3.157], [5.983, 8.185, 3.336], [5.987, 9.756, 1.113], [3.982, 5.31, 5.007], [3.953, 6.848, 7.223], [6.16, 8.367, 7.098], [6.017, 9.817, 5.162], [0.142, 0.083, 9.362], [0.04, 1.286, 11.472], [1.974, 2.717, 11.431], [1.957, 4.031, 9.369], [0.013, -0.086, 13.476], [-0.002, 1.282, 15.571], [2.016, 2.713, 15.535], [1.962, 4.016, 13.467], [0.054, 5.585, 9.373], [0.052, 6.865, 11.484], [1.986, 8.38, 11.391], [1.976, 9.802, 9.363], [0.02, 5.485, 13.519], [0.003, 6.918, 15.541], [1.827, 8.538, 15.472], [1.975, 9.798, 13.389], [3.845, 0.055, 9.362], [3.953, 1.298, 11.476], [6.011, 2.604, 11.466], [6.036, 4.02, 9.364], [3.99, -0.132, 13.488], [4.002, 1.27, 15.533], [5.981, 2.728, 15.523], [6.04, 4.021, 13.441], [3.942, 5.425, 9.521], [3.944, 6.876, 11.472], [6.001, 8.191, 11.625], [6.006, 9.754, 9.405], [3.99, 5.319, 13.338], [4.001, 6.949, 15.502], [6.174, 8.539, 15.527], [6.025, 9.808, 13.46], [0.002, 0.141, 17.619], [0.002, 1.565, 19.602], [1.986, 2.974, 19.615], [1.982, 4.29, 17.581], [7.993, 0.13, 21.591], [7.992, 1.554, 23.588], [1.997, 2.974, 23.601], [2.004, 4.387, 21.607], [7.992, 5.701, 17.636], [0.004, 7.218, 19.557], [1.995, 8.646, 19.565], [1.968, 10.029, 17.558], [7.992, 5.796, 21.577], [7.993, 7.207, 23.582], [1.999, 8.623, 23.607], [2.001, 10.019, 21.596], [3.997, 11.364, 17.622], [3.996, 1.571, 19.563], [6.008, 2.972, 19.614], [6.013, 4.289, 17.578], [3.995, 11.443, 21.571], [3.996, 1.556, 23.58], [5.995, 2.972, 23.603], [5.989, 4.387, 21.608], [3.999, 5.625, 17.776], [3.993, 7.221, 19.613], [5.997, 8.636, 19.583], [6.025, 10.034, 17.585], [3.997, 5.808, 21.617], [3.995, 7.211, 23.61], [5.993, 8.617, 23.598], [5.992, 10.023, 21.599], [0.002, 0.149, 25.59], [-0.005, 1.551, 27.594], [1.997, 2.951, 27.604], [1.997, 4.375, 25.61], [7.995, 0.16, 29.614], [8.013, 1.525, 31.632], [1.996, 2.926, 31.524], [1.998, 4.392, 29.584], [7.991, 5.794, 25.585], [-0.0, 7.209, 27.588], [1.999, 8.621, 27.615], [1.995, 10.034, 25.611], [8.0, 5.805, 29.597], [8.011, 7.128, 31.634], [1.995, 8.543, 31.554], [1.996, 10.043, 29.628], [3.997, 11.443, 25.584], [4.0, 1.55, 27.594], [5.994, 2.968, 27.617], [5.995, 4.375, 25.611], [3.99, 11.462, 29.617], [3.971, 1.524, 31.642], [5.993, 2.867, 31.53], [5.993, 4.391, 29.618], [3.997, 5.79, 25.595], [3.996, 7.21, 27.588], [5.993, 8.626, 27.581], [5.999, 10.038, 25.585], [3.987, 5.804, 29.587], [3.974, 7.136, 31.608], [5.995, 8.457, 31.43], [5.994, 10.042, 29.585]]}, "run_times": ["r²SCAN+rVV10 relaxation of a strained layer in VASP, 2 runs (32 atoms): 810 to 3,735 s each on 16 vCPUs (AMD EPYC, Intel Xeon).", "r²SCAN and HSE06 levels of a strained layer in VASP, 2 runs (32 atoms): 828 to 1,101 s each on 16 vCPUs (AMD EPYC).", "r²SCAN levels of a strained layer, without and with spin–orbit coupling, in VASP, 2 runs (32 atoms): 410 to 597 s each on 16 vCPUs (AMD EPYC).", "r²SCAN relaxation of the superlattice in VASP (128 atoms): 5,134 s on 60 vCPUs (AMD EPYC)."]}